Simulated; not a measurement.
{"formula": "TiNb4Mn5", "space_group": "P4/mmm", "property": "optical response and colour of a metal", "method": {"name": "r²SCAN", "program": "dft", "known_error": "In our tests on 21 metals, its reflectance near 633 nm missed the measured one by 4 percentage points in the median, but by 19 to 28 in copper, TiN and AuAl₂, and in an earlier test by 38 in VN."}, "notes": ["The spectrum is that of independent particles, without local fields or spin–orbit coupling. The free electrons' damping isn't calculated, but taken as 0.1 eV. The transitions between bands are smeared by 0.1 eV, and their lifetimes, which would smooth peaks and dips, are left out.", "A reflectance is a flat surface's at normal incidence, and the colour is that of its mirror reflection in daylight. They and ε are means over polarisations. The film is free-standing and has that mean ε, and the sunlight is AM1.5G. The sphere is far smaller than the wavelength, and a value for a range is a mean over photon energy.", "The lowest plasmon is taken as the first energy at which ε₁ rises through zero with an ε₂ under 2, or under 5 if that zero is sharp. The strongest peak of energy loss can lie far higher. Over 8 eV ε₁ often grazes zero, so the plasmon can be many eV wide, and another zero could have counted. Its energy hasn't been tested against measurement."], "values": {"unscreened_plasma_energy_of_free_electrons_eV": 4.76, "least_unscreened_plasma_energy_over_polarisations_eV": 4.39, "polarisation_of_plasmon_and_onset": "across c", "lowest_plasmon_eV": 11.05, "interband_onset_eV": null, "reflectance_percent": {"450 nm": 63, "550 nm": 64, "633 nm": 62, "650 nm": 62}, "permittivity_at_633_nm": {"ε1": 19, "ε2": 45}, "interband_ε2": {"0.5 eV": 16, "0.75 eV": 11, "1 eV": 17, "1.25 eV": 24, "1.5 eV": 33, "2 eV": 46, "3 eV": 29, "5 eV": 16}, "colour_CIELAB": {"L*": 84, "a*": -1, "b*": 1, "C*": 1}, "sunlight_absorbed_by_an_opaque_piece_percent": 40, "daylight_through_a_10_nm_film_percent": 8, "width_of_hyperbolic_range_eV": 0.0, "absorption_of_a_small_sphere_in_water_um2_per_um3": {"400 to 700 nm": 6.9, "700 to 1350 nm": 2.5}, "mean_interband_ε2_from_800_to_2500_nm": 19}, "structure": {"cell": {"a": 3.036, "c": 15.151}, "sites": [["Ti", "1a", 0, 0, 0], ["Nb", "2g", 0, 0, 0.1958], ["Nb", "2g", 0, 0, 0.3986], ["Mn", "1d", 0.5, 0.5, 0.5], ["Mn", "2h", 0.5, 0.5, 0.0993], ["Mn", "2h", 0.5, 0.5, 0.2994]], "relaxed_in": "r²SCAN", "starting_structure": "a calculated one from the Alexandria database"}, "ground_state": {"method": "r²SCAN", "program": "dft", "energy_above_hull_meV_per_atom": 56, "magnetic_order": "none"}, "notes_on_the_results": {"notes": ["The free electrons' plasma energy is 4.76 eV (4.9 across c and 4.4 along c). The plasmon is given for light polarised across c, where the crystal conducts best. That polarisation's ε₁ first rises through zero at 0.79 eV, but with an ε₂ of 16 that is too damped to count as a plasmon. The lowest zero that is sharp, or has little loss, is the plasmon at 11.05 eV.", "Up to 8 eV, the mean ε₂ of the transitions between bands has local peaks of 47 at 2.1 eV and 23 at 4.5 eV. For light polarised across c, the ε₂ of the transitions between bands is already over 1 at 0.3 eV, the lowest energy that is looked at, so no onset is given. A clear window, in which it stays under 1 just above the plasmon, is looked for only where the plasmon lies under 5 eV.", "Between 0.5 and 5 eV, a small sphere of it in water absorbs with its most prominent peak at 0.77 eV, where its cross-section for each volume is 5.0 μm² per μm³ and ε is −2.2 + 16i for the polarisation that absorbs most. By 5 eV that cross-section has risen further, to 25. The sphere's plasmon needs ε₁ near −3.5 and a small ε₂."]}, "run_times": {"this_property": ["r²SCAN single point with independent-particle optics (10 atoms, 392 k-points, 165 bands, k·p interpolation between the k-points): 2.8 min on 4 vCPUs (AMD EPYC)."]}}